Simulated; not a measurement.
{"formula": "HfS2", "space_group": "P-3m1", "property": "point defect", "of": {"defect": "La on Hf's site"}, "method": {"name": "DD-RSH-CAM supercell at one k-point, with the atoms relaxed from where r²SCAN+rVV10 left them after a search in PBEsol, and corrected for its size, with r²SCAN+rVV10's changes of energy in a larger supercell of 108 atoms", "program": "VASP 6.6.1, with our DFT code for the band gap and the permittivities, and pydefect 0.10.1 for the correction", "known_error": "Four deep acceptors' levels were 0.4 to 1.2 eV deeper than measured; those tests had no larger supercell and no relaxation in the hybrid. This method failed a later check on impurities of many sorts, though it would have passed without the cases in Ge. It missed 6 of 24 measured levels, and we allowed at most a fifth. With each missed one put at a band edge, it was off by 19% of the gap on average, and a guess of mid-gap by 28%. That leaves out 82 more, which it hadn't settled or hadn't been run for. Of the 17 in hosts other than Ge it missed 3, and was off by 14%, against that guess's 25%."}, "notes": ["Charges from +3 to −1 were calculated, in a supercell of 54 atoms whose images lie 10.9 Å apart. There, at one mean-value k-point, away from Γ, VASP relaxed 21 defect structures with PBEsol, and then, with r²SCAN+rVV10, the best at each charge that the defect held. A relaxation stops, often at its first step in the second functional, once it is predicted to gain under 4 meV more in the first or 8 meV in the second, and that gain is counted. One that runs out of steps may have up to 50 meV left. The size correction (after Kumagai and Oba) uses a static permittivity of 5 to 36 by axis.", "Where La has a partly filled d or f shell, its levels are less sure, since its starting structures and spins come from semilocal functionals, and a hybrid too can misplace such a shell.", "The remaining notes are on the crystal's structure and ground state.", "The gap in r²SCAN+rVV10 is typically 20 to 30% too narrow, by our tests."], "caution": "Some of these results are doubtful; see the notes after them.", "values": {"host_band_gap_eV": 2.11, "stable_charges": null, "transition_levels": [{"charges": "+3/-1", "above_valence_band_eV": null, "below_conduction_band_eV": null}]}, "structure": {"cell": {"a": 3.63, "c": 5.88}, "sites": [["Hf", "1a", 0, 0, 0], ["S", "2d", "1/3", "2/3", 0.2445]], "relaxed_in": "r²SCAN+rVV10", "starting_structure": "a calculated one from the Materials Project"}, "ground_state": {"method": "r²SCAN+rVV10", "program": "our DFT code", "energy_above_hull_meV_per_atom": 0, "magnetic_order": "none"}, "notes_on_the_results": {"notes": ["VASP then relaxed the perfect cell and five of the defect's structures in DD-RSH-CAM, on the same lattice but without dispersion forces. The perfect cell's atoms moved by up to 0.01 Å, which gained 0.04 eV, and the defect's structures were given the same moves beforehand. The valence-band top is the perfect cell's highest level, moved by r²SCAN's step from its k-point to the true top. The gap of 2.11 eV is DD-RSH-CAM's by our DFT code on r²SCAN's structure, plus the 0.03 eV by which relaxing widened it at the cell's k-point. These values leave out spin–orbit coupling, which hardly changes the ground state's gap. DD-RSH-CAM's share of exact exchange falls from 100% at short range to 13% at long range, which is the inverse of the crystal's electronic permittivity, and is half way between at 0.4 Å. Where a band edge is made of d levels whose shell isn't full, DD-RSH-CAM's gap can be far too wide: by 1 to 3 eV in the monoxides from MnO to NiO (Liu et al., 2020, J. Phys.: Condens. Matter 32, 015502). In our tests it is 0.7 eV too wide in TiO₂, whose shell is empty, and in LiCoO₂, whose cobalt has no moment, it is 6.5 eV where HSE06 gives 4.2.", "With r²SCAN+rVV10, VASP also relaxed the states that are stable or nearly so in a larger supercell, of 108 atoms whose images lie 13.9 Å apart, and corrected them likewise. That changed their energies by +0.94 eV at +3, +0.58 eV at +2, +0.28 eV at +1 and −0.32 eV at −1. DD-RSH-CAM wasn't run in that cell, and its energies at those charges are given the same changes.", "As the Fermi level rises through the gap, the defect's charge seems to go from +3 to −1. (+3/−1) isn't settled: at a charge of 0, the search for a trapped hole found only one that has at most a quarter of its orbital on any one atom, and whose depth this method can't give. Such a carrier can still be a small polaron that one atom shares with its neighbours. By r²SCAN or r²SCAN+rVV10, with the self-interaction taken out, most that we examined had over two thirds of their orbital on seven atoms. Whatever that state's energy, the charges +1 and −1 cross 0.26 eV above the valence-band top and 1.85 eV below the conduction-band bottom, so the acceptor level is at least that deep. The charge of +3 may not be stable at all, since the state at a charge of 0 may lie lower.", "Counting from the valence-band top, the study from r²SCAN+rVV10's energies, in HSE06's gap of 1.9 eV, has (+3/−1) unsettled at 0.20 eV.", "At a charge of −1, it has 6 S at 2.70 to 2.89 Å, where Hf had 6 S at 2.53 Å, and lies 0.6 Å off the site. At a charge of +3, it has 7 S at 2.71 to 3.08 Å, where Hf had 6 S at 2.53 Å (of which 2 S are now 4.39 to 4.47 Å away), and lies 2.6 Å off the site, and one S atom has moved 2.0 Å towards the defect's site, and two S have formed a bond of 2.06 Å.", "At a charge of +1 it can rearrange, but the best such structure that was found misses being stable by 0.38 eV where it comes nearest: it has 7 S at 2.66 to 3.09 Å, where Hf had 6 S at 2.53 Å (of which 2 S are now 3.77 to 4.55 Å away), and lies 2.2 Å off the site, and one S atom has moved 1.3 Å towards the defect's site, and two S have formed a bond of 2.10 Å.", "The defect's own relaxation in DD-RSH-CAM gained 0.04 eV at +3, 0.11 eV at +2, 0.03 eV at +1 and 0.02 eV at −1.", "These further numbers aren't settled. A state at a charge of 0 isn't counted, since a carrier is held only weakly or loosely, and a distortion that wasn't calculated might trap it. If it is counted, then by DD-RSH-CAM's own states, at +3, +2, +1, 0 and −1, the metastable (0/−1) lies 0.10 eV above the valence-band top, (+3/−1) lies 0.45 eV above the valence-band top and the uncounted state at a charge of 0 misses being stable by 0.35 eV.", "At a charge of +3 it has moved so far that it is really an interstitial beside a vacancy. This La has no valence electron left to give once the defect's charge is −1, so at +3 the further holes are on the host's atoms. At a charge of +3 the larger supercell changed the energy by far more than is usual, so the two cells may have relaxed to different structures, and the energies and levels there are less sure. Only the nearest neighbours are listed, so longer bonds may be left out.", "This defect has settled charges or levels only in r²SCAN+rVV10, so no other functional confirms them.", "The remaining notes are on the crystal's structure and ground state.", "Only estimates put some other structures of this formula higher, so one may still be lower. They rest on stored DFT results in our DFT code's r²SCAN, shifted by a fit to the scale of our DFT code's r²SCAN+rVV10. Only the shift depends on structures that a learned potential relaxed."]}, "run_times": {"this_property": ["Our DFT code, r²SCAN DFPT permittivity and Born charges with their ground state (3 atoms, 288 k-points, further k-points of its own for the field's response): 14 s on 4 vCPUs (AMD EPYC).", "Our DFT code, RPA@r²SCAN dielectric matrix at one q-point with its ground state (3 atoms, 9 k-points, 602 empty bands, 150 eV screening cutoff): 4 s on 4 vCPUs (AMD EPYC).", "Our DFT code, DD-RSH-CAM single point (3 atoms, 288 k-points): 17 s on 16 vCPUs (AMD EPYC).", "Our DFT code, DD-RSH-CAM's screened stand-in single point with band energies (3 atoms, 288 k-points, bands at 5 k-points): 41 s on 16 vCPUs (AMD EPYC).", "Our DFT code, r²SCAN single point, 2 runs (3 atoms): 3 s (196 k-points) and 5 s (700 k-points) on 4 vCPUs (AMD EPYC).", "Our DFT code, r²SCAN single point with band energies, 3 runs (3 atoms): from 4 s (320 k-points, bands at 4 k-points) to 6 s (196 k-points, bands at 119 k-points) on 4 vCPUs (AMD EPYC), summing to 15 s.", "Our DFT code, HSE06 single point with band energies (3 atoms, 288 k-points, bands at 4 k-points): 27 s on 16 vCPUs (AMD EPYC).", "Our DFT code, r²SCAN DFPT Γ-point phonons, permittivity and Born charges with their ground state (3 atoms, 288 k-points, further k-points of its own for the field's response): 22 s on 4 vCPUs (AMD EPYC).", "pydefect, finite-size charge corrections, 39 runs: 2 to 4 s each on 4 vCPUs (AMD EPYC), summing to 88 s.", "Its runs, timed or not, include those on the perfect crystal, and the semilocal search for the defect's structures."]}}